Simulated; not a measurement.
{"material": "amorphous Ti₁O₁.₇₁N₀.₁₉ on 4H-SiC", "family": "amorphous insulators on GaN and silicon carbide", "design": {"channel": "4H-SiC", "host": "Ti", "guest": null, "share": 0.3, "nitrogen": 0.1}, "what": "one cell of amorphous Ti₁O₁.₇₁N₀.₁₉", "formula": "Ti36N6O63", "method": "Quenched from the melt with the learned potential PET-MAD, which also gave the vibrations, and relaxed with its cell in r²SCAN (our DFT code). The gap with vibrations is from one snapshot, so its difference from the gap at rest is noisy. A gap is at Γ. It passes over one filled level for every 20 anions, and up to as many empty ones that are spread over fewer than ten atoms. The number of empty levels that are passed over is 0 in r²SCAN, 0 in HSE06, and in dielectric-dependent PBE0 0 at rest and 1 in the snapshot. So those four gaps may not all end on the same level. With no empty level passed over in each, and the same filled ones, the gaps would be 2.81, 3.83, 4.19 and 3.92 eV. Our DFT code is version 0.2.0, and VASP is version 6.6.1, in our patched build r10. PET-MAD gives forces in two ways, as the gradient of its energy and by a quicker direct prediction, which needn't agree with it. This cell was quenched with the gradient, and the glasses in the method's own check against measurements with the direct forces. The optical permittivity is from r²SCAN in VASP.", "check_against_measurements": {"summary": "Barriers for holes were compared with 18 photoemission values from three groups, mostly of simple oxides on GaN. A change of insulator within one group's values was 0.63 eV off, against 1.03 eV for predicting no change, but among the metal oxides alone it was hardly better than predicting no change. Barriers for electrons failed the same check (1.6 eV off, no better than no change), and oxynitrides, the interface's own dipole and the other properties are unchecked.", "properties": {"barrier for holes": {"bar": "missed, with an error in a change of 0.63 eV, where 0.5 was allowed and predicting no change gives 1.03", "least_change_taken_as_resolved": "0.65 eV"}}, "failed": {"barrier for electrons": "an error in a change of 1.63 eV, against a bar of 0.50 and 1.60 for predicting no change"}}, "known_limit": "Against 12 measured cases on GaN and SiC, ten of this method's conduction edges were within about 0.8 eV, as often high as low. MgO's was about 3 eV too low, and that of an oxide of Al and Ti 1.5 eV too high. So a change in the barrier for electrons between insulators was no better than predicting none.", "caveats": ["By our own rule, a cell is partly crystallised if its cations' strongest Bragg peak is over half a perfect crystal's. Glassy ones have 0.15 to 0.4 of it, and some lie between.", "The hybrid's gaps of these glasses can miss those of real films by about 2 eV either way. Silica's is 9.9 eV against a measured 8.9 (Afanas'ev and Stesmans, 2000), and MgO's barriers on GaN are 2.3 eV for holes and 0.1 for electrons, against a measured 1.2 and 2.8 (Supardan and colleagues, 2019)."], "quench_ps": 14.7, "partly_crystallised": false, "density_g_cm3": 3.307, "optical_permittivity_zz": 4.913, "gap_ev": {"r2scan": 2.808, "hse06": 3.829, "dielectric_dependent_pbe0": 4.192, "dielectric_dependent_pbe0_with_vibrations": 4.07}, "cations": {"Ti": {"anions_around": 5.306, "median_bond_angstrom": 1.935}}, "largest_force_left_ev_angstrom": 0.035, "structure_from_learned_potential": {"lattice_angstrom": [[11.23, 0.0, 0.0], [0.0, 11.23, 0.0], [0.0, 0.0, 11.23]], "sites_fractional": [["O", 0.2663, 0.4608, 0.2867], ["Ti", 0.2492, 0.0562, 0.6206], ["Ti", 0.3739, 0.0779, 0.2241], ["Ti", 0.6716, 0.0089, 0.2494], ["Ti", 0.6424, 0.2483, 0.8165], ["Ti", 0.1125, 0.1569, 0.8254], ["O", 0.1857, 0.8723, 0.5833], ["O", 0.7629, 0.984, 0.9731], ["O", 0.8607, 0.2008, 0.673], ["N", 0.9061, 0.4113, 0.3301], ["O", 0.968, 0.659, 0.7623], ["O", 0.9987, 0.0885, 0.924], ["O", 0.5117, 0.5606, 0.7884], ["Ti", 0.5606, 0.8063, 0.5952], ["O", 0.5107, 0.4307, 0.3467], ["Ti", 0.4686, 0.8708, 0.0525], ["Ti", 0.392, 0.5658, 0.6848], ["Ti", 0.01, 0.9167, 0.6081], ["Ti", 0.6703, 0.9341, 0.8524], ["Ti", 0.6513, 0.4684, 0.644], ["O", 0.0764, 0.4506, 0.1483], ["O", 0.1737, 0.2514, 0.9843], ["O", 0.9141, 0.6214, 0.1548], ["O", 0.6897, 0.1082, 0.5105], ["N", 0.7881, 0.2275, 0.9092], ["Ti", 0.7424, 0.3976, 0.9742], ["Ti", 0.1043, 0.152, 0.3642], ["O", 0.9273, 0.7727, 0.5537], ["O", 0.5714, 0.8064, 0.7581], ["Ti", 0.5331, 0.0872, 0.4809], ["O", 0.3034, 0.8357, 0.0175], ["O", 0.1754, 0.6863, 0.2068], ["O", 0.3958, 0.16, 0.5568], ["O", 0.1932, 0.1245, 0.2257], ["O", 0.6785, 0.5611, 0.9799], ["Ti", 0.8917, 0.3461, 0.7546], ["O", 0.1495, 0.8266, 0.8137], ["Ti", 0.0553, 0.3734, 0.9934], ["Ti", 0.6345, 0.6663, 0.8478], ["O", 0.9461, 0.1603, 0.3342], ["O", 0.5074, 0.5352, 0.5605], ["O", 0.6242, 0.7183, 0.4591], ["N", 0.731, 0.4026, 0.7803], ["Ti", 0.1036, 0.6595, 0.8427], ["Ti", 0.4023, 0.3979, 0.2334], ["O", 0.9355, 0.4363, 0.6307], ["O", 0.549, 0.7362, 0.9754], ["O", 0.0656, 0.5394, 0.4404], ["O", 0.4989, 0.9396, 0.5366], ["Ti", 0.1094, 0.1235, 0.0763], ["O", 0.3409, 0.9594, 0.7365], ["O", 0.3346, 0.4125, 0.6761], ["O", 0.7205, 0.6318, 0.6908], ["O", 0.1903, 0.0666, 0.4701], ["O", 0.3966, 0.0471, 0.0708], ["Ti", 0.9048, 0.4967, 0.4766], ["O", 0.2154, 0.0423, 0.9265], ["Ti", 0.5599, 0.6078, 0.0998], ["Ti", 0.0708, 0.6181, 0.1053], ["O", 0.0627, 0.7397, 0.9897], ["O", 0.3963, 0.6621, 0.3758], ["O", 0.4678, 0.1856, 0.8235], ["Ti", 0.7822, 0.7836, 0.4469], ["O", 0.9293, 0.0142, 0.5195], ["O", 0.7646, 0.7797, 0.8557], ["N", 0.5134, 0.957, 0.9118], ["O", 0.7265, 0.8588, 0.5922], ["O", 0.7616, 0.8981, 0.3383], ["O", 0.5964, 0.9155, 0.1485], ["O", 0.4026, 0.7297, 0.6206], ["Ti", 0.8708, 0.2598, 0.2287], ["Ti", 0.1587, 0.8855, 0.98], ["Ti", 0.4045, 0.2689, 0.6838], ["O", 0.7333, 0.4559, 0.5138], ["O", 0.5632, 0.312, 0.6622], ["O", 0.7647, 0.132, 0.1743], ["O", 0.2627, 0.1818, 0.7363], ["O", 0.0505, 0.3056, 0.814], ["N", 0.5275, 0.0716, 0.3182], ["O", 0.8974, 0.922, 0.7256], ["O", 0.6802, 0.0634, 0.7527], ["O", 0.8347, 0.63, 0.3898], ["O", 0.5958, 0.3259, 0.9493], ["Ti", 0.2745, 0.8099, 0.6983], ["Ti", 0.3881, 0.056, 0.8846], ["Ti", 0.5314, 0.5825, 0.4017], ["Ti", 0.8499, 0.1185, 0.0056], ["O", 0.1215, 0.5317, 0.951], ["O", 0.3328, 0.91, 0.2673], ["O", 0.0962, 0.0545, 0.6911], ["O", 0.1327, 0.301, 0.4034], ["N", 0.9761, 0.2317, 0.1025], ["O", 0.4607, 0.4862, 0.1043], ["Ti", 0.3216, 0.7517, 0.2576], ["Ti", 0.8005, 0.0639, 0.6238], ["O", 0.9093, 0.4236, 0.9327], ["O", 0.7724, 0.3938, 0.1433], ["Ti", 0.8126, 0.5332, 0.2404], ["O", 0.3889, 0.2407, 0.2184], ["Ti", 0.8417, 0.7505, 0.7097], ["Ti", 0.1083, 0.4409, 0.3252], ["O", 0.2461, 0.6392, 0.7479], ["O", 0.4455, 0.7225, 0.1589], ["O", 0.0825, 0.9608, 0.1001], ["O", 0.6466, 0.5954, 0.2412]]}, "structure_after_r2scan": {"lattice_angstrom": [[11.158, -0.02, 0.051], [-0.02, 11.159, 0.021], [0.051, 0.021, 11.353]], "sites_fractional": [["O", 0.2714, 0.4645, 0.2821], ["Ti", 0.2483, 0.0568, 0.6209], ["Ti", 0.3718, 0.0755, 0.2266], ["Ti", 0.6692, 0.0056, 0.2481], ["Ti", 0.6422, 0.2487, 0.8186], ["Ti", 0.1133, 0.1572, 0.8269], ["O", 0.1886, 0.8737, 0.5848], ["O", 0.763, 0.9797, 0.9762], ["O", 0.8625, 0.202, 0.6742], ["N", 0.9031, 0.4103, 0.3277], ["O", 0.9673, 0.657, 0.7628], ["O", 0.9985, 0.0884, 0.9265], ["O", 0.5094, 0.5605, 0.7902], ["Ti", 0.5625, 0.8055, 0.5974], ["O", 0.5145, 0.4277, 0.3465], ["Ti", 0.4627, 0.8699, 0.057], ["Ti", 0.3906, 0.5645, 0.6869], ["Ti", 0.011, 0.9169, 0.6079], ["Ti", 0.6702, 0.9339, 0.8549], ["Ti", 0.6534, 0.4684, 0.6433], ["O", 0.0769, 0.451, 0.1466], ["O", 0.1736, 0.2531, 0.9841], ["O", 0.9133, 0.6231, 0.1529], ["O", 0.69, 0.1101, 0.5136], ["N", 0.785, 0.2266, 0.9142], ["Ti", 0.7433, 0.3981, 0.9736], ["Ti", 0.1012, 0.1518, 0.3641], ["O", 0.9285, 0.772, 0.5543], ["O", 0.5692, 0.8078, 0.7594], ["Ti", 0.5339, 0.0871, 0.482], ["O", 0.3008, 0.8359, 0.0119], ["O", 0.1735, 0.6844, 0.2077], ["O", 0.3967, 0.1597, 0.5581], ["O", 0.1916, 0.1224, 0.2275], ["O", 0.6795, 0.5627, 0.9792], ["Ti", 0.8961, 0.3493, 0.7492], ["O", 0.1478, 0.8278, 0.8125], ["Ti", 0.0563, 0.3763, 0.9906], ["Ti", 0.6309, 0.6671, 0.8491], ["O", 0.9424, 0.1612, 0.3346], ["O", 0.508, 0.5327, 0.5631], ["O", 0.627, 0.7179, 0.4617], ["N", 0.7344, 0.4025, 0.7797], ["Ti", 0.1027, 0.6615, 0.8433], ["Ti", 0.4074, 0.3966, 0.2327], ["O", 0.9358, 0.4368, 0.6235], ["O", 0.5463, 0.7356, 0.976], ["O", 0.0654, 0.542, 0.4321], ["O", 0.4993, 0.9382, 0.5375], ["Ti", 0.1099, 0.1255, 0.0781], ["O", 0.3422, 0.9601, 0.737], ["O", 0.3324, 0.4111, 0.6756], ["O", 0.7174, 0.633, 0.6903], ["O", 0.1863, 0.0709, 0.4737], ["O", 0.3941, 0.0445, 0.0754], ["Ti", 0.9048, 0.4975, 0.4697], ["O", 0.2162, 0.0444, 0.9263], ["Ti", 0.5616, 0.6087, 0.099], ["Ti", 0.0711, 0.619, 0.1042], ["O", 0.0601, 0.7407, 0.9886], ["O", 0.4019, 0.6593, 0.3785], ["O", 0.4685, 0.1848, 0.8222], ["Ti", 0.7838, 0.7852, 0.4476], ["O", 0.9303, 0.0156, 0.5207], ["O", 0.7636, 0.7794, 0.854], ["N", 0.5145, 0.9588, 0.918], ["O", 0.7276, 0.8606, 0.592], ["O", 0.7607, 0.9004, 0.3402], ["O", 0.5941, 0.9097, 0.1506], ["O", 0.4026, 0.7279, 0.6213], ["Ti", 0.8686, 0.2588, 0.2278], ["Ti", 0.1555, 0.8871, 0.9778], ["Ti", 0.4055, 0.2685, 0.6842], ["O", 0.7291, 0.4617, 0.5087], ["O", 0.5655, 0.3121, 0.6638], ["O", 0.7625, 0.1308, 0.1733], ["O", 0.2619, 0.1826, 0.7358], ["O", 0.0523, 0.3076, 0.8145], ["N", 0.5278, 0.0689, 0.3207], ["O", 0.8977, 0.921, 0.7248], ["O", 0.682, 0.0624, 0.754], ["O", 0.8367, 0.6318, 0.3866], ["O", 0.5938, 0.3305, 0.9468], ["Ti", 0.2764, 0.8102, 0.6992], ["Ti", 0.3885, 0.0541, 0.8838], ["Ti", 0.5367, 0.578, 0.4064], ["Ti", 0.8479, 0.1159, 0.007], ["O", 0.1241, 0.5336, 0.9526], ["O", 0.3332, 0.9042, 0.2655], ["O", 0.0956, 0.054, 0.6942], ["O", 0.1323, 0.3027, 0.3972], ["N", 0.9751, 0.2317, 0.1026], ["O", 0.4669, 0.4825, 0.1035], ["Ti", 0.3212, 0.7446, 0.263], ["Ti", 0.8003, 0.0647, 0.6247], ["O", 0.9101, 0.4257, 0.9303], ["O", 0.7733, 0.3956, 0.1413], ["Ti", 0.8108, 0.5347, 0.2377], ["O", 0.3918, 0.2388, 0.2187], ["Ti", 0.8418, 0.7489, 0.7093], ["Ti", 0.1115, 0.4433, 0.319], ["O", 0.2459, 0.6394, 0.7507], ["O", 0.4387, 0.7183, 0.1565], ["O", 0.0815, 0.9622, 0.099], ["O", 0.6481, 0.5989, 0.2395]]}, "run_times": ["r²SCAN and HSE06 on the channel's crystal in our DFT code (8 atoms): 8 s on 16 vCPUs (Intel Xeon).", "melt and quench of the insulator on the channel with PET-MAD, 10 runs (278 atoms): 992 to 1,793 s each on 16 vCPUs (AMD EPYC, Intel Xeon).", "r²SCAN relaxation of the stack in our DFT code, 10 runs (374 atoms): 241 to 903 s each on 16 vCPUs (AMD EPYC, Intel Xeon).", "melt, quench and vibrations of the glass with PET-MAD, on its energy's gradient, 6 runs (105 atoms): 2,239 to 2,509 s each on 4 vCPUs (AMD EPYC).", "r²SCAN relaxation of the glass in our DFT code, 6 runs (105 atoms): 143 to 423 s each on 16 vCPUs (AMD EPYC).", "levels of the glass in our DFT code, once with HSE06 and twice with dielectric-dependent PBE0, 6 runs (105 atoms): 266 to 446 s each on 16 vCPUs (AMD EPYC, Intel Xeon)."]}